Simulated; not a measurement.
{"material": "amorphous Hf₀.₉Si₀.₁O₂ on Ge", "family": "amorphous insulators on silicon, germanium and other cubic channels", "design": {"channel": "Ge", "host": "Hf", "guest": "Si", "share": 0.1, "nitrogen": 0}, "what": "one periodic stack of amorphous Hf₀.₉Si₀.₁O₂ and Ge(001), with two interfaces", "formula": "Hf37Ge88O98Si4", "method": "A stack is periodic, with two abrupt interfaces on Ge(001), and has no native oxide, interlayer, hydrogen or fixed charge. The insulator has just enough extra anions to take the electrons of the faces' cut bonds. The insulator was melted and quenched between the faces by the learned potential PET-MAD, with every mass set to 25 u, under restraints that keep the channel whole, its back bonds free of anions, the anions apart and the film unpolarised. Then r²SCAN relaxed it for up to about eight steps at one k-point, with the channel's inner planes held, and lined up the two sides by the potentials at their atoms. The insulator's edges are medians over 6 cells of the glass alone, which PET-MAD quenched and r²SCAN relaxed. They are from PBE0 with 1/ε∞ of exact exchange, in one snapshot of PET-MAD's zero-point and 300 K vibrations. The channel's edges are HSE06's at r²SCAN's lattice, with the valence edge raised as spin–orbit coupling raises r²SCAN's. The code is our DFT code, but for the channel's lattice and spin–orbit shift and the glass's ε∞, which are VASP's.", "check_against_measurements": {"summary": "This method failed its check, against internal photoemission from one group on 12 channels and photoemission from seven groups on silicon. Between channels, a change in the insulator's conduction edge over the channel's valence edge was 0.68 eV off (root mean square), where 0.5 was allowed and predicting no change gives 0.70. A change of insulator was 0.69 eV off for electrons, against 0.64, and 0.87 for holes, against 0.92. Without silica, both were about twice as far off as predicting no change. Against internal photoemission, the conduction edges of insulators other than silica lay 0.5 eV too low on silicon, on average, and 0.5 eV too high on germanium. Barriers for holes were 0.7 eV too high on average, and Al₂O₃'s and HfO₂'s on silicon 0.9 to 2.3 eV too high. Nine of the alloy channels weren't compared, SiGe among them. The channel's gap, which the barrier for electrons subtracts, is unchecked, as are the density, the permittivity and the bonds.", "properties": {}}, "caveats": ["The potential feels no long-range field, and it sets where the ions near the interface end up, and so the interface's dipole. Melting eight pairs again in r²SCAN moved their mean barriers by up to 0.7 eV, and the standard errors leave that out.", "A stack has a gap if r²SCAN gives it over 0.3 eV at its one k-point. The others are averaged in, and the mean is unsound if they are the majority.", "By our own rule, a cell is partly crystallised if its cations' strongest Bragg peak is over half a perfect crystal's. Glassy ones have 0.15 to 0.4 of it, and some lie between.", "The hybrid's gaps of these glasses can miss those of real films by about 2 eV either way. Silica's is 9.9 eV against a measured 8.9 (Afanas'ev and Stesmans, 2000)."], "against_photoemission": "This very pair wasn't compared. In the check's HfO₂ on Ge, the insulator's conduction edge over the channel's valence edge is 0.52 eV above one group's measured value, and the barrier for holes is within 0.1 eV of what follows from that group's gap of the insulator. This design may miss by another amount.", "this_stack": {"electron_barrier_ev": 2.881, "hole_barrier_ev": 2.981, "r2scan_gap_at_one_k_point_ev": 0.873}, "mean_of_all_stacks": {"electron_barrier_ev": 2.826, "hole_barrier_ev": 3.035, "percent_with_a_gap": 90.0}, "partly_crystallised": false, "strongest_bragg_peak_of_the_cations": 0.236, "mean_atom_of_the_channel_faces": {"bonds_to_insulator_anions": 2.0, "bonds_to_insulator_cations": 0.0, "bonds_along_the_face": 0.0, "share_with_under_four_bonds": 0.0}, "largest_force_left_ev_angstrom": 0.097, "quench_ps": 13.8, "structure_from_learned_potential": {"lattice_angstrom": [[11.361, 0.0, 0.0], [0.0, 11.361, 0.0], [0.0, 0.0, 31.589]], "sites_fractional": [["Ge", 0.0304, 0.0192, 0.459], ["Ge", 0.2486, 0.2372, 0.4508], ["Ge", 0.0297, 0.5181, 0.4488], ["Ge", 0.2309, 0.7406, 0.4485], ["Ge", 0.5002, 0.0305, 0.4513], ["Ge", 0.7141, 0.2378, 0.4546], ["Ge", 0.5336, 0.5088, 0.4433], ["Ge", 0.7293, 0.724, 0.457], ["Ge", 0.1284, 0.37, 0.4058], ["Ge", 0.3805, 0.1362, 0.401], ["Ge", 0.1209, 0.881, 0.4052], ["Ge", 0.3803, 0.6278, 0.4073], ["Ge", 0.6393, 0.3733, 0.3991], ["Ge", 0.8744, 0.1279, 0.415], ["Ge", 0.6197, 0.8759, 0.4125], ["Ge", 0.8771, 0.6274, 0.4083], ["Ge", 0.9959, 0.247, 0.3629], ["Ge", 0.2519, 0.0023, 0.3604], ["Ge", 0.9979, 0.7523, 0.3611], ["Ge", 0.2539, 0.4996, 0.3617], ["Ge", 0.5043, 0.2561, 0.3573], ["Ge", 0.7529, 0.9986, 0.3657], ["Ge", 0.5017, 0.754, 0.362], ["Ge", 0.7608, 0.5056, 0.359], ["Ge", 0.125, 0.125, 0.3147], ["Ge", 0.375, 0.375, 0.3147], ["Ge", 0.125, 0.625, 0.3147], ["Ge", 0.375, 0.875, 0.3147], ["Ge", 0.625, 0.125, 0.3147], ["Ge", 0.875, 0.375, 0.3147], ["Ge", 0.625, 0.625, 0.3147], ["Ge", 0.875, 0.875, 0.3147], ["Ge", 0.0, 0.0, 0.2697], ["Ge", 0.25, 0.25, 0.2697], ["Ge", 0.0, 0.5, 0.2697], ["Ge", 0.25, 0.75, 0.2697], ["Ge", 0.5, 0.0, 0.2697], ["Ge", 0.75, 0.25, 0.2697], ["Ge", 0.5, 0.5, 0.2697], ["Ge", 0.75, 0.75, 0.2697], ["Ge", 0.125, 0.375, 0.2248], ["Ge", 0.375, 0.125, 0.2248], ["Ge", 0.125, 0.875, 0.2248], ["Ge", 0.375, 0.625, 0.2248], ["Ge", 0.625, 0.375, 0.2248], ["Ge", 0.875, 0.125, 0.2248], ["Ge", 0.625, 0.875, 0.2248], ["Ge", 0.875, 0.625, 0.2248], ["Ge", 0.0, 0.25, 0.1798], ["Ge", 0.25, 0.0, 0.1798], ["Ge", 0.0, 0.75, 0.1798], ["Ge", 0.25, 0.5, 0.1798], ["Ge", 0.5, 0.25, 0.1798], ["Ge", 0.75, 0.0, 0.1798], ["Ge", 0.5, 0.75, 0.1798], ["Ge", 0.75, 0.5, 0.1798], ["Ge", 0.125, 0.125, 0.1349], ["Ge", 0.375, 0.375, 0.1349], ["Ge", 0.125, 0.625, 0.1349], ["Ge", 0.375, 0.875, 0.1349], ["Ge", 0.625, 0.125, 0.1349], ["Ge", 0.875, 0.375, 0.1349], ["Ge", 0.625, 0.625, 0.1349], ["Ge", 0.875, 0.875, 0.1349], ["Ge", 0.0077, 0.9941, 0.0911], ["Ge", 0.2491, 0.2561, 0.0879], ["Ge", 0.0002, 0.5005, 0.0865], ["Ge", 0.2508, 0.7478, 0.0888], ["Ge", 0.5034, 0.001, 0.0891], ["Ge", 0.7507, 0.2508, 0.0891], ["Ge", 0.5006, 0.4967, 0.0907], ["Ge", 0.7483, 0.752, 0.0901], ["Ge", 0.126, 0.3795, 0.0383], ["Ge", 0.3925, 0.1403, 0.0458], ["Ge", 0.1296, 0.8724, 0.0432], ["Ge", 0.3782, 0.6208, 0.046], ["Ge", 0.6284, 0.3804, 0.0445], ["Ge", 0.8826, 0.1213, 0.0491], ["Ge", 0.6256, 0.8749, 0.044], ["Ge", 0.8741, 0.6336, 0.0443], ["Ge", 0.0177, 0.2199, 0.9993], ["Ge", 0.2546, 0.0223, 0.0077], ["Ge", 0.9806, 0.7706, 0.998], ["Ge", 0.2813, 0.4846, 0.9957], ["Ge", 0.4998, 0.2743, 0.9937], ["Ge", 0.7767, 0.9837, 0.0044], ["Ge", 0.5118, 0.7335, 0.0014], ["Ge", 0.7247, 0.532, 0.0021], ["O", 0.6816, 0.3416, 0.7031], ["O", 0.5093, 0.7297, 0.6586], ["Hf", 0.6961, 0.4118, 0.9025], ["O", 0.2792, 0.1585, 0.6367], ["O", 0.4578, 0.8672, 0.7343], ["Hf", 0.3218, 0.7409, 0.8263], ["O", 0.332, 0.3189, 0.5844], ["O", 0.1469, 0.1737, 0.8596], ["O", 0.0367, 0.9754, 0.5132], ["O", 0.8623, 0.7241, 0.6599], ["Hf", 0.2406, 0.9981, 0.5242], ["Hf", 0.2385, 0.2872, 0.8251], ["Hf", 0.6953, 0.6617, 0.6666], ["O", 0.1237, 0.3597, 0.782], ["O", 0.9781, 0.197, 0.9457], ["Hf", 0.8317, 0.682, 0.8354], ["O", 0.0027, 0.6201, 0.856], ["Si", 0.4928, 0.2089, 0.8948], ["O", 0.3879, 0.3765, 0.9786], ["Hf", 0.4413, 0.1829, 0.604], ["O", 0.8559, 0.5215, 0.5587], ["Hf", 0.7787, 0.9108, 0.74], ["O", 0.89, 0.8138, 0.8751], ["Hf", 0.5367, 0.9447, 0.6839], ["Hf", 0.087, 0.5337, 0.8087], ["Hf", 0.3494, 0.4652, 0.8947], ["O", 0.3637, 0.2761, 0.8908], ["Hf", 0.1916, 0.0135, 0.823], ["O", 0.1512, 0.1309, 0.5576], ["O", 0.4325, 0.7473, 0.571], ["O", 0.2972, 0.6048, 0.6158], ["O", 0.5232, 0.0147, 0.625], ["O", 0.3136, 0.9064, 0.7959], ["Hf", 0.2581, 0.0548, 0.6841], ["O", 0.055, 0.3926, 0.5744], ["O", 0.3954, 0.3506, 0.8103], ["O", 0.3725, 0.0461, 0.5651], ["O", 0.5465, 0.2492, 0.5577], ["Hf", 0.1556, 0.2717, 0.6024], ["O", 0.7029, 0.6338, 0.7935], ["O", 0.9756, 0.0461, 0.8873], ["O", 0.6196, 0.6342, 0.9809], ["O", 0.8257, 0.1294, 0.5622], ["Hf", 0.7283, 0.4935, 0.7567], ["O", 0.5811, 0.9651, 0.8028], ["O", 0.5739, 0.2767, 0.8581], ["Si", 0.5323, 0.3184, 0.8098], ["Si", 0.6326, 0.3632, 0.6542], ["Hf", 0.9536, 0.6419, 0.7158], ["O", 0.0787, 0.8784, 0.8399], ["O", 0.5243, 0.2725, 0.6484], ["O", 0.4358, 0.844, 0.8694], ["O", 0.9322, 0.8084, 0.7318], ["O", 0.9927, 0.4609, 0.4983], ["Hf", 0.3915, 0.899, 0.5995], ["Hf", 0.0533, 0.7659, 0.8951], ["O", 0.553, 0.5111, 0.5582], ["Hf", 0.7091, 0.6046, 0.5455], ["O", 0.6676, 0.6756, 0.6007], ["Hf", 0.4825, 0.6108, 0.6073], ["O", 0.7485, 0.5415, 0.866], ["O", 0.7341, 0.07, 0.9612], ["O", 0.6743, 0.8223, 0.6986], ["O", 0.3267, 0.5976, 0.7082], ["Hf", 0.9966, 0.0796, 0.7295], ["O", 0.0177, 0.6949, 0.9523], ["O", 0.159, 0.387, 0.6609], ["O", 0.2938, 0.2898, 0.4994], ["O", 0.106, 0.9644, 0.695], ["O", 0.387, 0.9921, 0.4859], ["O", 0.5564, 0.2567, 0.9397], ["O", 0.7682, 0.7415, 0.5107], ["O", 0.7924, 0.2744, 0.8897], ["O", 0.1447, 0.1256, 0.9861], ["O", 0.3394, 0.9103, 0.6592], ["O", 0.4145, 0.0766, 0.7125], ["O", 0.3919, 0.5984, 0.8567], ["O", 0.2308, 0.8696, 0.5733], ["O", 0.5121, 0.0704, 0.8893], ["O", 0.3239, 0.5464, 0.5308], ["Hf", 0.571, 0.6036, 0.8402], ["O", 0.9337, 0.2442, 0.7188], ["O", 0.2471, 0.7995, 0.5002], ["Hf", 0.408, 0.3951, 0.5315], ["O", 0.1332, 0.6261, 0.4642], ["O", 0.6474, 0.0425, 0.7191], ["O", 0.1575, 0.1756, 0.7204], ["O", 0.7652, 0.4505, 0.9576], ["O", 0.0784, 0.6179, 0.5573], ["O", 0.7292, 0.3379, 0.6169], ["O", 0.1963, 0.6539, 0.7949], ["Hf", 0.9137, 0.959, 0.8328], ["O", 0.0407, 0.0474, 0.79], ["Hf", 0.463, 0.6899, 0.7267], ["O", 0.0834, 0.5179, 0.7224], ["O", 0.5331, 0.4841, 0.8947], ["Hf", 0.5994, 0.9264, 0.8612], ["O", 0.1247, 0.9035, 0.9321], ["O", 0.2623, 0.0045, 0.8804], ["O", 0.6536, 0.7531, 0.8607], ["Si", 0.9978, 0.5009, 0.5482], ["O", 0.5683, 0.2113, 0.7775], ["O", 0.6344, 0.5998, 0.4751], ["Hf", 0.9817, 0.8594, 0.6631], ["O", 0.6127, 0.1263, 0.4732], ["O", 0.7515, 0.3175, 0.5008], ["O", 0.7843, 0.3384, 0.7785], ["O", 0.2301, 0.7436, 0.8841], ["O", 0.8818, 0.8853, 0.9816], ["O", 0.202, 0.4443, 0.855], ["O", 0.4651, 0.6861, 0.7911], ["Hf", 0.2395, 0.6845, 0.5527], ["Hf", 0.7278, 0.2084, 0.7446], ["Hf", 0.9852, 0.0651, 0.5745], ["Hf", 0.8306, 0.1241, 0.9123], ["O", 0.495, 0.3964, 0.4773], ["O", 0.0868, 0.7021, 0.6724], ["O", 0.7595, 0.0164, 0.8663], ["O", 0.0257, 0.1705, 0.6231], ["O", 0.6041, 0.5929, 0.7212], ["O", 0.2639, 0.5344, 0.9434], ["O", 0.5902, 0.447, 0.8009], ["O", 0.1677, 0.104, 0.4676], ["O", 0.9212, 0.5813, 0.7801], ["O", 0.8322, 0.0679, 0.7688], ["Hf", 0.7211, 0.2637, 0.56], ["O", 0.9783, 0.9189, 0.606], ["O", 0.8786, 0.9892, 0.692], ["O", 0.3123, 0.1325, 0.7973], ["O", 0.4276, 0.7893, 0.9602], ["O", 0.5892, 0.5009, 0.6476], ["O", 0.3149, 0.0147, 0.9568], ["Hf", 0.4411, 0.0236, 0.7726], ["Hf", 0.1308, 0.0766, 0.918], ["Hf", 0.3223, 0.8677, 0.9177], ["O", 0.8158, 0.8428, 0.7993], ["Hf", 0.0824, 0.3361, 0.7179], ["Hf", 0.2016, 0.5674, 0.6687], ["O", 0.8126, 0.5453, 0.7021]]}, "structure_after_r2scan": {"lattice_angstrom": [[11.361, 0.0, 0.0], [0.0, 11.361, 0.0], [0.0, 0.0, 31.589]], "sites_fractional": [["Ge", 0.0232, 0.0187, 0.4545], ["Ge", 0.2393, 0.2355, 0.4474], ["Ge", 0.021, 0.5195, 0.4466], ["Ge", 0.2232, 0.7392, 0.4456], ["Ge", 0.4942, 0.0295, 0.4488], ["Ge", 0.7067, 0.2385, 0.4528], ["Ge", 0.5233, 0.5062, 0.4415], ["Ge", 0.7182, 0.7219, 0.4563], ["Ge", 0.1214, 0.3716, 0.4046], ["Ge", 0.3766, 0.1374, 0.3997], ["Ge", 0.1172, 0.8814, 0.403], ["Ge", 0.3744, 0.628, 0.4065], ["Ge", 0.6332, 0.3749, 0.3981], ["Ge", 0.8683, 0.1302, 0.4137], ["Ge", 0.6137, 0.8747, 0.4119], ["Ge", 0.8698, 0.6296, 0.408], ["Ge", 0.9934, 0.2461, 0.3615], ["Ge", 0.251, 0.002, 0.3591], ["Ge", 0.9954, 0.7504, 0.3599], ["Ge", 0.2511, 0.4983, 0.3608], ["Ge", 0.5025, 0.2549, 0.356], ["Ge", 0.75, 0.9969, 0.3648], ["Ge", 0.4994, 0.7514, 0.361], ["Ge", 0.7586, 0.5044, 0.3582], ["Ge", 0.125, 0.125, 0.3147], ["Ge", 0.375, 0.375, 0.3147], ["Ge", 0.125, 0.625, 0.3147], ["Ge", 0.375, 0.875, 0.3147], ["Ge", 0.625, 0.125, 0.3147], ["Ge", 0.875, 0.375, 0.3147], ["Ge", 0.625, 0.625, 0.3147], ["Ge", 0.875, 0.875, 0.3147], ["Ge", 0.0, 0.0, 0.2697], ["Ge", 0.25, 0.25, 0.2697], ["Ge", 0.0, 0.5, 0.2697], ["Ge", 0.25, 0.75, 0.2697], ["Ge", 0.5, 0.0, 0.2697], ["Ge", 0.75, 0.25, 0.2697], ["Ge", 0.5, 0.5, 0.2697], ["Ge", 0.75, 0.75, 0.2697], ["Ge", 0.125, 0.375, 0.2248], ["Ge", 0.375, 0.125, 0.2248], ["Ge", 0.125, 0.875, 0.2248], ["Ge", 0.375, 0.625, 0.2248], ["Ge", 0.625, 0.375, 0.2248], ["Ge", 0.875, 0.125, 0.2248], ["Ge", 0.625, 0.875, 0.2248], ["Ge", 0.875, 0.625, 0.2248], ["Ge", 0.0, 0.25, 0.1798], ["Ge", 0.25, 0.0, 0.1798], ["Ge", 0.0, 0.75, 0.1798], ["Ge", 0.25, 0.5, 0.1798], ["Ge", 0.5, 0.25, 0.1798], ["Ge", 0.75, 0.0, 0.1798], ["Ge", 0.5, 0.75, 0.1798], ["Ge", 0.75, 0.5, 0.1798], ["Ge", 0.125, 0.125, 0.1349], ["Ge", 0.375, 0.375, 0.1349], ["Ge", 0.125, 0.625, 0.1349], ["Ge", 0.375, 0.875, 0.1349], ["Ge", 0.625, 0.125, 0.1349], ["Ge", 0.875, 0.375, 0.1349], ["Ge", 0.625, 0.625, 0.1349], ["Ge", 0.875, 0.875, 0.1349], ["Ge", 0.007, 0.9942, 0.0908], ["Ge", 0.249, 0.2549, 0.0877], ["Ge", 0.9996, 0.499, 0.0868], ["Ge", 0.2498, 0.7474, 0.0889], ["Ge", 0.5029, 0.9997, 0.0898], ["Ge", 0.7522, 0.25, 0.0899], ["Ge", 0.4991, 0.496, 0.0903], ["Ge", 0.7477, 0.7509, 0.0901], ["Ge", 0.1218, 0.3749, 0.0372], ["Ge", 0.3896, 0.1342, 0.0456], ["Ge", 0.1271, 0.87, 0.0424], ["Ge", 0.3721, 0.6173, 0.045], ["Ge", 0.6298, 0.3775, 0.0451], ["Ge", 0.8777, 0.1176, 0.0486], ["Ge", 0.6211, 0.8718, 0.0439], ["Ge", 0.8709, 0.6292, 0.0441], ["Ge", 0.0117, 0.2136, 0.9988], ["Ge", 0.2491, 0.0206, 0.0071], ["Ge", 0.976, 0.7676, 0.9988], ["Ge", 0.2782, 0.4766, 0.9945], ["Ge", 0.5013, 0.2689, 0.9963], ["Ge", 0.7722, 0.9789, 0.0046], ["Ge", 0.5054, 0.7307, 0.0015], ["Ge", 0.719, 0.5306, 0.0014], ["O", 0.6589, 0.3318, 0.7008], ["O", 0.4863, 0.7216, 0.6571], ["Hf", 0.685, 0.4029, 0.9022], ["O", 0.2615, 0.1508, 0.6334], ["O", 0.4342, 0.8591, 0.7324], ["Hf", 0.31, 0.732, 0.827], ["O", 0.3171, 0.3127, 0.581], ["O", 0.1339, 0.1675, 0.8565], ["O", 0.025, 0.972, 0.5082], ["O", 0.8382, 0.7182, 0.6588], ["Hf", 0.2303, 0.9926, 0.5202], ["Hf", 0.2087, 0.2757, 0.8171], ["Hf", 0.6727, 0.6553, 0.6658], ["O", 0.0994, 0.3598, 0.776], ["O", 0.97, 0.1888, 0.9452], ["Hf", 0.8184, 0.6707, 0.8334], ["O", 0.9891, 0.6094, 0.8584], ["Si", 0.4868, 0.1949, 0.8997], ["O", 0.3925, 0.3734, 0.9848], ["Hf", 0.4238, 0.175, 0.6007], ["O", 0.8403, 0.5186, 0.5563], ["Hf", 0.7575, 0.9028, 0.7392], ["O", 0.8774, 0.8036, 0.8735], ["Hf", 0.5136, 0.9362, 0.6823], ["Hf", 0.0725, 0.5295, 0.8106], ["Hf", 0.3368, 0.4424, 0.8896], ["O", 0.3595, 0.2599, 0.9009], ["Hf", 0.1754, 0.0024, 0.8217], ["O", 0.1378, 0.1242, 0.5539], ["O", 0.4161, 0.7397, 0.569], ["O", 0.2764, 0.5985, 0.6124], ["O", 0.5038, 0.0066, 0.6234], ["O", 0.3002, 0.8982, 0.7964], ["Hf", 0.2362, 0.0495, 0.6812], ["O", 0.0375, 0.3869, 0.571], ["O", 0.3745, 0.3334, 0.8205], ["O", 0.3584, 0.0375, 0.5621], ["O", 0.5325, 0.2388, 0.555], ["Hf", 0.1393, 0.2652, 0.5988], ["O", 0.6902, 0.6148, 0.7911], ["O", 0.9664, 0.0386, 0.8855], ["O", 0.6138, 0.6325, 0.9806], ["O", 0.8124, 0.1218, 0.5573], ["Hf", 0.6875, 0.4776, 0.7526], ["O", 0.561, 0.9573, 0.8033], ["O", 0.5621, 0.2589, 0.8598], ["Si", 0.5119, 0.3021, 0.8131], ["Si", 0.613, 0.3538, 0.6514], ["Hf", 0.9314, 0.6388, 0.7153], ["O", 0.0657, 0.8677, 0.8389], ["O", 0.5043, 0.2643, 0.6456], ["O", 0.4243, 0.8348, 0.8692], ["O", 0.9126, 0.8074, 0.7298], ["O", 0.9799, 0.46, 0.4954], ["Hf", 0.373, 0.8916, 0.5975], ["Hf", 0.0409, 0.758, 0.895], ["O", 0.5352, 0.5064, 0.5562], ["Hf", 0.6922, 0.6012, 0.5445], ["O", 0.6481, 0.6695, 0.5998], ["Hf", 0.4623, 0.6034, 0.606], ["O", 0.7345, 0.5309, 0.8642], ["O", 0.7304, 0.061, 0.9602], ["O", 0.6512, 0.8139, 0.6984], ["O", 0.2973, 0.5909, 0.705], ["Hf", 0.9752, 0.0697, 0.7275], ["O", 0.0105, 0.6906, 0.953], ["O", 0.1404, 0.3767, 0.6565], ["O", 0.2822, 0.2854, 0.4965], ["O", 0.0833, 0.9591, 0.6912], ["O", 0.379, 0.9908, 0.4827], ["O", 0.5593, 0.248, 0.9424], ["O", 0.7519, 0.7393, 0.5104], ["O", 0.7852, 0.2684, 0.8889], ["O", 0.1382, 0.1213, 0.9855], ["O", 0.318, 0.9043, 0.6567], ["O", 0.391, 0.0677, 0.7103], ["O", 0.378, 0.5868, 0.8555], ["O", 0.2148, 0.8633, 0.5702], ["O", 0.5059, 0.0557, 0.8939], ["O", 0.3084, 0.5417, 0.5265], ["Hf", 0.5567, 0.5917, 0.8392], ["O", 0.9073, 0.2334, 0.7162], ["O", 0.2395, 0.7977, 0.4973], ["Hf", 0.3942, 0.3913, 0.5288], ["O", 0.1251, 0.6265, 0.4623], ["O", 0.62, 0.0338, 0.7199], ["O", 0.1329, 0.1701, 0.7167], ["O", 0.7551, 0.4501, 0.9561], ["O", 0.0631, 0.613, 0.5549], ["O", 0.7121, 0.327, 0.6152], ["O", 0.1844, 0.6454, 0.7954], ["Hf", 0.8991, 0.9476, 0.8322], ["O", 0.0239, 0.0352, 0.7877], ["Hf", 0.4334, 0.6819, 0.7254], ["O", 0.0525, 0.5081, 0.7135], ["O", 0.5211, 0.4693, 0.8916], ["Hf", 0.5878, 0.9164, 0.8609], ["O", 0.1125, 0.899, 0.9312], ["O", 0.2498, 0.9968, 0.8788], ["O", 0.6405, 0.7425, 0.8581], ["Si", 0.9819, 0.4969, 0.5455], ["O", 0.5427, 0.201, 0.7778], ["O", 0.6243, 0.596, 0.4732], ["Hf", 0.9582, 0.8537, 0.6602], ["O", 0.6079, 0.1243, 0.4702], ["O", 0.7382, 0.3169, 0.4998], ["O", 0.7564, 0.3293, 0.7766], ["O", 0.2184, 0.7363, 0.8847], ["O", 0.8764, 0.88, 0.9818], ["O", 0.1831, 0.4271, 0.852], ["O", 0.4485, 0.6765, 0.7894], ["Hf", 0.2245, 0.6788, 0.5495], ["Hf", 0.7074, 0.1973, 0.743], ["Hf", 0.9712, 0.0567, 0.5703], ["Hf", 0.8227, 0.1171, 0.9109], ["O", 0.4828, 0.3925, 0.4748], ["O", 0.064, 0.6995, 0.6698], ["O", 0.7484, 0.0083, 0.8653], ["O", 0.009, 0.1635, 0.6186], ["O", 0.5701, 0.581, 0.7188], ["O", 0.2586, 0.5086, 0.9405], ["O", 0.5606, 0.4326, 0.8005], ["O", 0.1607, 0.1008, 0.4634], ["O", 0.922, 0.5924, 0.7803], ["O", 0.8122, 0.0602, 0.7668], ["Hf", 0.7064, 0.255, 0.5576], ["O", 0.9604, 0.9126, 0.6029], ["O", 0.8534, 0.9827, 0.6898], ["O", 0.288, 0.1245, 0.7915], ["O", 0.4195, 0.7855, 0.9602], ["O", 0.5714, 0.4918, 0.645], ["O", 0.3039, 0.0095, 0.9555], ["Hf", 0.4246, 0.0168, 0.7705], ["Hf", 0.1222, 0.0704, 0.9171], ["Hf", 0.312, 0.8616, 0.9174], ["O", 0.7984, 0.8339, 0.7981], ["Hf", 0.0547, 0.3285, 0.7125], ["Hf", 0.1744, 0.5612, 0.6647], ["O", 0.7863, 0.5448, 0.704]]}, "definitions": "The barrier for holes is the channel's valence edge less the insulator's, and that for electrons is the insulator's conduction edge less the channel's. By our own rule, the glass's valence edge passes over one filled level for every 20 anions, which in oxides usually puts it 0.2 to 0.7 eV under the highest, and with nitrogen can put it further. Its conduction edge passes over up to as many empty levels that are spread over fewer than ten atoms.", "run_times": ["r²SCAN and HSE06 on the channel's crystal in our DFT code (8 atoms): 44 s on 16 vCPUs (Intel Xeon).", "melt, quench and vibrations of the glass with PET-MAD, 6 runs (99 atoms): 1,576 to 2,757 s each on 4 vCPUs (AMD EPYC).", "r²SCAN relaxation of the glass in our DFT code, 6 runs (99 atoms): 158 to 299 s each on 16 vCPUs (AMD EPYC, Intel Xeon).", "levels of the glass in our DFT code, once with HSE06 and twice with dielectric-dependent PBE0, 6 runs (99 atoms): 419 to 753 s each on 16 vCPUs (AMD EPYC, Intel Xeon).", "melt and quench of the insulator on the channel with PET-MAD, 10 runs (227 atoms): 468 to 1,348 s each on 16 vCPUs (AMD EPYC, Intel Xeon).", "r²SCAN relaxation of the stack in our DFT code, 10 runs (227 atoms): 313 to 645 s each on 16 vCPUs (AMD EPYC, Intel Xeon)."]}